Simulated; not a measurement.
{"formula": "MgCoGe", "space_group": "P4/nmm", "property": "orbital make-up of the electronic states", "method": {"name": "r²SCAN, with Löwdin's projections of the states", "program": "our DFT code", "known_error": "In our tests on 61 crystals, our DFT code and VASP agreed within 0.05 eV on a centre and 1 point on a share nine times in ten, but another choice of orbitals often changes a share by 10 to 60% of itself, and typically moves a centre by 0.1 eV, or by 0.3 for an early metal's d and 0.7 for a metal's p."}, "notes": ["Our DFT code projects the states on free atoms' orbitals, made orthogonal by Löwdin's method, and our own script averages over energy, so counts and shares are approximate.", "A shell's centre is the mean energy of the middle 80% of its filled states, over all its element's atoms, and its marks are the means around their 10% and 90% points. Its count includes its share of the bonds, so a formally empty shell has one too.", "Energies are from the Fermi level, and states are counted down to −12 eV, or −17 for Ge 4s and Ge 4p. A shell may have gaps between its marks, so its centre is a mean and needn't be a level. Weight in a distant band can pull a mark far out, and the centre too.", "Densities of states are of both spins, and are converged to about 5%, except beside narrow peaks and in dips. Those at the Fermi level are averaged over about 0.1 eV, so beside a steep edge they take in its tail.", "The rest of the states lies in shells that aren't named, such as most elements' outer s, or in no orbital, as between the atoms. Most metals' empty p shells aren't projected on, so their neighbours' counts and shares take in part of that weight."], "caution": "The crystal's structure or ground state is in some doubt; see the notes after the results.", "values": {"filled_shells": {"Co 3d": {"electrons_per_atom": 8.1, "centre_eV": -1.95, "lower_mark_eV": -3.8, "upper_mark_eV": -0.9}, "Ge 4s": {"electrons_per_atom": 1.6, "centre_eV": -9.36, "lower_mark_eV": -10.8, "upper_mark_eV": -4.8}, "Ge 4p": {"electrons_per_atom": 3.6, "centre_eV": -3.6, "lower_mark_eV": -5.7, "upper_mark_eV": -1.2}}, "states_at_the_fermi_level_per_eV_per_atom": 0.41, "mean_states_per_eV_per_atom_in_ranges_from_the_fermi_level": {"−1.5 to 0 eV": 0.88, "−0.3 to 0 eV": 0.49, "0 to 0.3 eV": 0.55, "0 to 1.5 eV": 0.5}, "shares_at_the_fermi_level_percent": {"Co 3d": 49, "Ge 4p": 30, "Ge 4s": 4, "the rest": 17}, "states_at_the_fermi_level_per_eV_per_atom_of_its_element": {"Co 3d": 0.61, "Ge 4s": 0.045, "Ge 4p": 0.37}}, "structure": {"origin_choice": 2, "cell": {"a": 3.857, "c": 6.113}, "sites": [["Mg", "2c", 0.25, 0.25, 0.3185], ["Co", "2a", 0.75, 0.25, 0], ["Ge", "2c", 0.25, 0.25, 0.7758]], "relaxed_in": "r²SCAN", "starting_structure": "a calculated one from the Materials Project"}, "ground_state": {"method": "r²SCAN", "program": "our DFT code", "energy_above_hull_meV_per_atom": 0, "magnetic_order": "antiferromagnetic", "kind_of_order_is_decided_in_this_method": false}, "notes_on_the_results": {"notes": ["Within 1.5 eV of the Fermi level the density of states, per eV and atom and averaged over about 0.1 eV, is highest (1.75) at −1.30 eV. It stays above half of that from −1.78 to −0.88 eV. Within 1.5 eV of the Fermi level it is lowest (0.25) at the upper end of that range.", "The remaining notes are on the crystal's structure and ground state.", "An estimate puts this formula's other structure higher. It rests on a stored DFT result in our DFT code's r²SCAN+rVV10, shifted by a fit to the scale of our DFT code's r²SCAN. Only the shift depends on a structure that a learned potential relaxed.", "The magnetic order is undecided, since the lowest states are too close to rank with confidence. DFT often gives a metal weak moments that the real one lacks, so this one's may not be real."]}, "run_times": {"this_property": ["Our DFT code, r²SCAN single point with density of states (6 atoms, 486 k-points, 3,179-point k-mesh for the density of states, spin-polarised): 18 s on 16 vCPUs (AMD EPYC)."]}}